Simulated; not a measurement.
{"formula": "Fe2RhBr8", "space_group": "Cm", "property": "refractive index and optical absorption", "method": {"name": "r²SCAN+U+rVV10 by independent particles, moved to HSE06's gap, without excitons, local fields, phonons or spin–orbit coupling", "program": "dft", "known_error": "We have no test on magnets, and in our tests on 54 other crystals with direct gaps over 1.2 eV, it missed the refractive index measured below the gap by 3% on average."}, "notes": ["In a magnet one shift for all transitions is crude, and those within an ion's own shell, which colour many such crystals, are missing. Local fields would lower the index and the absorption most for light polarised perpendicular to its chains.", "The onsets share the error of HSE06's gap. In our tests on 44 magnetic insulators of 3d metals, HSE06 missed the measured gap, mostly an edge of absorption, by 0.7 eV on average, and was usually too wide.", "The remaining notes are on the crystal's structure and ground state.", "In our tests on five chlorides and bromides, the gap in r²SCAN with a U was up to 1.5 eV too narrow.", "r²SCAN+U+rVV10 can choose the wrong magnetic order, or give one to a crystal that really has none.", "With a U, an order of the d orbitals can distort a crystal far more than it really does."], "caution": "Some of these results are doubtful; see the notes after them.", "values": {"refractive_index_at_long_wavelengths": 2.32, "electronic_permittivity": 5.39, "refractive_index_at_589_nm": 2.73, "refractive_index_at_589_nm_by_polarisation": {"along b": 2.5, "at 18° from a": 2.71, "at 18° from c": 2.97}, "birefringence_at_long_wavelengths": 0.27, "birefringence_at_589_nm": 0.473, "abbe_number": null, "onset_of_direct_absorption_at_1_per_μm_eV": 1.56, "onset_above_band_gap_eV": 0.1, "onset_of_direct_absorption_at_10_per_μm_eV": 2.21, "direct_absorption_at_589_nm_per_μm": 7.5, "efficiency_of_an_ideal_solar_cell_0.5_μm_thick_by_direct_absorption_percent": 28.0}, "structure": {"cell": {"a": 13.505, "b": 7.492, "c": 6.286, "beta": 90.12}, "sites": [["Fe", "2a", 0, 0, 0], ["Fe", "2a", 0.3256, 0, 0.8423], ["Rh", "2a", 0.1548, 0, 0.4198], ["Br", "2a", 0.3164, 0, 0.231], ["Br", "2a", 0.4934, 0, 0.7449], ["Br", "2a", 0.8351, 0, 0.0893], ["Br", "2a", 0.9931, 0, 0.6185], ["Br", "4b", 0.0859, 0.2385, 0.1778], ["Br", "4b", 0.2249, 0.2327, 0.656]], "relaxed_in": "r²SCAN+U+rVV10 (U = 2.5 eV on Fe)", "starting_structure": "a calculated one from the Open Quantum Materials Database"}, "ground_state": {"method": "r²SCAN+U+rVV10", "program": "dft", "energy_above_hull_meV_per_atom": 98, "magnetic_order": "antiferromagnetic"}, "notes_on_the_results": {"notes": ["Every transition is moved up by 0.45 eV, which makes the least direct gap 1.56 eV, as in HSE06. The band gap in HSE06 is 1.46 eV, and without phonons nothing is absorbed between the two.", "The transition across r²SCAN+U+rVV10's least direct gap is weak: its Kane energy 2|p|²/m is 0.03 eV, as a mean over polarisations. No transition at that point up to 3.0 eV higher has a mean Kane energy of 1 eV.", "The polarisations' onsets lie close together: their spread, from where one reaches 1 per μm to where all do, is 0.04 eV.", "Up to 9 eV, the mean ε₂, smoothed by 0.1 eV, has peaks of 5.2 at 3.0 eV, 3.9 at 3.8 eV and 2.9 at 5.6 eV.", "Light of 589 nm lies above the direct gap, so the index there is the real part of a complex one, which we haven't tested and which can change fast with the wavelength. The mean index rises by 0.0791 from 656 to 486 nm, for an Abbe number of 21.9, which doesn't count, since the crystal absorbs at or near those wavelengths.", "Sunlight (AM1.5G) offers 30.5 mA/cm² above the band gap of 1.46 eV, of which a film 500 nm thick on a mirror, with no reflection at its front, absorbs 26.3 by direct transitions. With only the radiative loss of a perfect absorber with that gap, a film's efficiency would be 28.0%.", "The remaining notes are on the crystal's structure and ground state.", "The crystal's relaxation began in space group C2/m with 11 atoms in the primitive cell, and didn't keep that symmetry."]}, "run_times": {"this_property": ["HSE06 single point with band energies, 2 runs (22 atoms, 18 k-points, bands at 8 k-points, spin-polarised): 1.9 to 2.2 min each on 32 vCPUs (Intel Xeon).", "PBEsol+U single point, 2 runs (22 atoms, 4 k-points, spin-polarised): 14 to 15 s each on 4 vCPUs (Intel Xeon).", "PBEsol+U search for the lowest filling of the orbitals (22 atoms, 4 k-points, spin-polarised, light settings): 1.9 min on 4 vCPUs (Intel Xeon).", "r²SCAN+U+rVV10 single point with independent-particle optics (22 atoms, 64 k-points, 247 bands, k·p interpolation between the k-points, spin-polarised): 3.0 min on 16 vCPUs (Intel Xeon).", "r²SCAN+U+rVV10 single point with independent-particle optics (22 atoms, 64 k-points, 1 k-point for the optics, 65 empty bands, spin-polarised): 3.7 min on 16 vCPUs (Intel Xeon).", "Together these used 4.1 vCPU-hours."]}}